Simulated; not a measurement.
{"material": "Im-3m W(100) on P4/nmm HfSiS(001)", "family": "joints between two conductors", "design": {"substrate": "HfSiS", "film": "W", "fit": 1}, "method": "One abrupt interface between two stoichiometric slabs in vacuum, at 0 K, with the film strained to the substrate. Indices are on the axes of each space group's standard setting. Each crystal was relaxed beforehand in r²SCAN+rVV10 in VASP. The learned potential PET-MAD ranked its faces and endings, and with D3 chose the arrangement, and but for magnetic metals and some other magnets set the film's thinning and inner displacements and each slab's far face, which DFT holds as they are. r²SCAN+rVV10 in our DFT code (PAW, 480 eV, dipole correction) relaxed up to 6 Å on each side of the interface, and the same atoms of each slab alone, for up to three pairs of endings. The values are those of the pair with the highest work of separation less the cost of its two cuts, which is the potential's less what the bare slabs gain in DFT.", "check_against_measurements": {"summary": "The works were compared with published values for 30 pairs. The 6 pairs of solid elements, whose values rest on estimated surface energies, were 0.27 J/m² off (root mean square), but the 24 of a metal on a carbide, nitride or boride, mostly measured as liquid drops and then raised by 28% (the median by which the solid metals' calculated surface energies exceed their liquids' measured surface tensions), were 1.3 J/m² too high on average, and their differences hardly beat predicting none (1.15 against 1.26 J/m²). The work functions of 41 faces, nearly all of elements, were 0.31 eV off, and 0.11 eV too low on average. Works between other compounds, and the distance, are unchecked. About a fifth of the library was added after this comparison: most of its magnets, ordered alloys and semimetals, every crystal of over 24 atoms, and those with Pr, Nd or a noble gas.", "properties": {"work of separation": {"bar": "missed, with an error in a change of 1.18 J/m², against a bar of 0.45 and 1.44 for predicting no change", "least_change_taken_as_resolved": "1.45 J/m²"}, "contact potential": {"bar": "missed, with an error in a change of 0.41 eV, against a bar of 0.30 and 0.82 for predicting no change", "least_change_taken_as_resolved": "0.45 eV"}}}, "warnings": ["Nothing tests how far the two crystals would react in time, or whether this interface could be grown. Other faces, endings or oxygen contents can give very different values."], "caution": "Some of these results are doubtful; see the notes after them.", "substrate": {"formula": "HfSiS", "space_group": "P4/nmm", "lattice_lengths_A": [3.515, 3.515, 7.999], "face": "(001)", "cells_in_the_ending": 1, "outer_planes_before_relaxing": "S, Hf at 0.9 Å", "on_the_relaxed_bare_face": "each element's outermost atom lies at a depth of 0.0 Å for S, 1.0 Å for Hf and 3.1 Å for Si", "bare_work_function_eV": 4.72}, "film": {"formula": "W", "space_group": "Im-3m", "lattice_lengths_A": [3.159, 3.159, 3.159], "face": "(100)", "cells_in_the_ending": 1, "outer_planes_before_relaxing": "W, W at 1.6 Å", "note": "The lattice lengths are the unstrained crystal's, and the bare levels the strained film's.", "bare_work_function_eV": 4.35}, "fit": "5 cells of W(100) on 4 of HfSiS(001), with [012] along [100], in 49.4 Å² and 88 atoms; the film is strained by −0.5% and −0.5% in the plane and +0.4% along its normal", "values": {"work_of_separation_J_per_m2": 2.54, "shortest_distance_across_A": 2.33, "contact_potential_eV": -0.37}, "standard_errors": {}, "definitions": {"work_of_separation_J_per_m2": "The energy to part the interface into two relaxed slabs, with the film still strained.", "shortest_distance_across_A": "The shortest distance between an atom of the substrate and one of the film.", "contact_potential_eV": "The film's work function less the substrate's, on the bare faces that join."}, "search": ["the learned potential PET-MAD, with D3's dispersion, relaxed 32 placings, and has a work of separation of 2.69 J/m² for this one", "HfSiS ends, before relaxing and in one cell of its face, in S, Hf at 0.9 Å"], "other_endings": [], "bonding": "shortest distance across 2.33 Å (W–S, the film's atom first); contacts within 1.17 times their covalent radii and 0.7 Å of both atoms' shortest: W–S 18.2 per nm² at 2.33–2.67 Å, W–Hf 8.1 per nm² at 3.13 Å", "structure": {"cell_A": [[7.03, 0.0, 0.0], [0.0, 7.03, 0.0], [0.0, 0.0, 40.32]], "symbols": "S Hf Si Si Hf S S Hf Si Si Hf S S Hf Si Si Hf S S Hf Si Si Hf S S Hf Si Si Hf S S Hf Si Si Hf S S Hf Si Si Hf S S Hf Si Si Hf S W W W W W W W W W W W W W W W W W W W W W W W W W W W W W W W W W W W W W W W W", "substrate_atoms": 48, "positions_from_the_learned_potential_A": [[1.76, 0.0, 6.68], [0.0, 1.76, 7.65], [7.03, 0.0, 9.77], [1.76, 1.76, 9.77], [1.76, 0.0, 11.89], [0.0, 1.76, 12.78], [1.76, 0.0, 14.71], [0.0, 1.76, 15.6], [7.02, 0.0, 17.74], [1.75, 1.75, 17.74], [1.74, 7.02, 19.85], [0.0, 1.76, 21.15], [1.76, 3.52, 6.68], [0.0, 5.27, 7.65], [7.03, 3.52, 9.77], [1.76, 5.27, 9.77], [1.76, 3.51, 11.89], [0.0, 5.27, 12.78], [1.76, 3.51, 14.71], [0.0, 5.27, 15.6], [0.01, 3.51, 17.74], [1.75, 5.27, 17.71], [1.76, 3.5, 19.84], [7.03, 5.27, 20.76], [5.27, 0.0, 6.68], [3.51, 1.76, 7.65], [3.51, 0.0, 9.77], [5.27, 1.76, 9.77], [5.27, 0.0, 11.89], [3.51, 1.76, 12.78], [5.27, 0.0, 14.71], [3.51, 1.76, 15.6], [3.51, 0.0, 17.71], [5.28, 1.76, 17.74], [5.27, 0.02, 19.85], [3.51, 1.76, 20.76], [5.27, 3.52, 6.68], [3.51, 5.27, 7.65], [3.51, 3.52, 9.77], [5.27, 5.27, 9.77], [5.27, 3.51, 11.89], [3.51, 5.27, 12.78], [5.27, 3.51, 14.71], [3.51, 5.27, 15.6], [3.51, 3.51, 17.71], [5.28, 5.27, 17.71], [5.29, 3.52, 19.84], [3.52, 5.27, 20.49], [5.63, 4.56, 33.64], [0.7, 3.86, 32.24], [5.62, 4.56, 30.58], [0.7, 3.86, 29.03], [5.62, 4.56, 27.42], [0.7, 3.86, 25.87], [5.61, 4.56, 24.24], [6.44, 6.71, 22.7], [0.01, 1.75, 33.64], [2.11, 1.05, 32.24], [7.03, 1.75, 30.58], [2.11, 1.05, 29.03], [7.03, 1.75, 27.44], [2.11, 1.04, 25.87], [0.0, 1.75, 24.32], [0.59, 3.82, 22.7], [2.82, 3.15, 33.64], [4.92, 2.45, 32.24], [2.81, 3.16, 30.58], [4.92, 2.45, 29.03], [2.81, 3.16, 27.42], [4.91, 2.45, 25.87], [2.81, 3.17, 24.24], [3.51, 5.26, 22.83], [4.22, 0.34, 33.64], [6.33, 6.67, 32.24], [4.22, 0.34, 30.58], [6.32, 6.67, 29.03], [4.22, 0.34, 27.42], [6.32, 6.66, 25.87], [4.22, 0.33, 24.24], [4.96, 2.33, 22.7], [1.41, 5.97, 33.64], [3.52, 5.27, 32.24], [1.4, 5.97, 30.58], [3.51, 5.26, 29.03], [1.41, 5.97, 27.42], [3.51, 5.26, 25.89], [1.42, 5.97, 24.24], [2.07, 1.16, 22.7]], "relaxed_positions_A": [[1.76, 0.0, 6.68], [0.0, 1.76, 7.65], [7.03, 0.0, 9.77], [1.76, 1.76, 9.77], [1.76, 0.0, 11.89], [0.0, 1.76, 12.78], [1.76, 0.0, 14.71], [0.0, 1.76, 15.6], [7.02, 0.0, 17.77], [1.75, 1.75, 17.77], [1.77, 7.0, 19.88], [0.0, 1.76, 21.17], [1.76, 3.52, 6.68], [0.0, 5.27, 7.65], [7.03, 3.52, 9.77], [1.76, 5.27, 9.77], [1.76, 3.51, 11.89], [0.0, 5.27, 12.78], [1.76, 3.51, 14.71], [0.0, 5.27, 15.6], [0.01, 3.51, 17.77], [1.74, 5.27, 17.73], [1.79, 3.53, 19.88], [7.03, 5.27, 20.84], [5.27, 0.0, 6.68], [3.51, 1.76, 7.65], [3.51, 0.0, 9.77], [5.27, 1.76, 9.77], [5.27, 0.0, 11.89], [3.51, 1.76, 12.78], [5.27, 0.0, 14.71], [3.51, 1.76, 15.6], [3.51, 0.01, 17.73], [5.28, 1.76, 17.77], [5.24, -0.02, 19.88], [3.51, 1.76, 20.84], [5.27, 3.52, 6.68], [3.51, 5.27, 7.65], [3.51, 3.52, 9.77], [5.27, 5.27, 9.77], [5.27, 3.51, 11.89], [3.51, 5.27, 12.78], [5.27, 3.51, 14.71], [3.51, 5.27, 15.6], [3.52, 3.5, 17.73], [5.28, 5.28, 17.73], [5.26, 3.55, 19.88], [3.52, 5.27, 20.56], [5.63, 4.56, 33.72], [0.7, 3.86, 32.31], [5.62, 4.56, 30.66], [0.7, 3.86, 29.1], [5.62, 4.56, 27.5], [0.7, 3.87, 25.93], [5.6, 4.55, 24.31], [6.44, 6.73, 22.76], [0.01, 1.75, 33.72], [2.11, 1.05, 32.31], [7.03, 1.75, 30.66], [2.11, 1.05, 29.1], [7.03, 1.75, 27.51], [2.12, 1.05, 25.93], [-0.0, 1.75, 24.39], [0.59, 3.81, 22.75], [2.82, 3.16, 33.72], [4.92, 2.46, 32.31], [2.81, 3.16, 30.66], [4.92, 2.45, 29.1], [2.8, 3.16, 27.5], [4.91, 2.46, 25.93], [2.8, 3.18, 24.31], [3.51, 5.26, 22.89], [4.22, 0.34, 33.72], [6.33, 6.67, 32.31], [4.22, 0.35, 30.66], [6.33, 6.67, 29.1], [4.22, 0.34, 27.5], [6.32, 6.66, 25.93], [4.23, 0.32, 24.31], [4.97, 2.34, 22.76], [1.41, 5.97, 33.72], [3.52, 5.27, 32.31], [1.41, 5.97, 30.66], [3.51, 5.27, 29.1], [1.41, 5.98, 27.5], [3.51, 5.27, 25.96], [1.43, 5.98, 24.31], [2.06, 1.16, 22.76]], "largest_force_eV_per_A": 0.024}, "notes_on_the_results": {"warnings": ["HfSiS has few states at its Fermi level, which its faces, strain or doping can therefore move, and it's calculated without spin–orbit coupling."]}, "run_times": ["structure search with the learned potential PET-MAD and D3 (88 atoms): 131 s on 16 vCPUs (AMD EPYC).", "r²SCAN+rVV10 relaxation of a slab in our DFT code, 3 runs (40 to 88 atoms): 46 to 110 s each on 16 vCPUs (AMD EPYC).", "r²SCAN+rVV10 single point of a slab in our DFT code (88 atoms): 384 s on 60 vCPUs (Intel Xeon).", "r²SCAN+rVV10 single point of a slab in our DFT code, 2 runs (40 to 48 atoms): 55 to 84 s each on 16 vCPUs (AMD EPYC)."]}